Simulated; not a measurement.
{"formula": "La2PdPt4Al3", "space_group": "P-4m2", "property": "Bader charges", "method": {"name": "r²SCAN, with Bader's analysis of the density", "program": "our DFT code", "known_error": "In our tests on over 100 crystals, our DFT code's and VASP's mean charges of an element differed by 0.01 e in the median, and by about 0.3 e at most, in perchlorates, where our DFT code's match a calculation with all the electrons."}, "notes": ["Sites are numbered by element in the order of the structure's list, and are given only where an element's atoms differ by 0.05 e or more.", "A Bader charge is not an oxidation state: in a salt it's usually smaller, and in an alloy it also counts how the atoms share the space.", "Our own script averages the atoms' charges, and gives any maximum of the density on a bond between two like atoms of a non-metal or metalloid to those atoms.", "Electrons between the atoms, as in an electride, count as an atom's unless the density has a maximum there.", "The values leave out spin–orbit coupling."], "values": {"mean_charges_e": {"La": 1.63, "Pd": -0.56, "Pt": -1.99, "Al": 1.76}, "charges_of_unlike_sites_e": {"Pt1": -1.89, "Pt2": -1.88, "Pt3": -2.1, "Al1": 1.44, "Al2": 1.92}, "mean_basin_volumes_Å3": {"La": 20.7, "Pd": 19.9, "Pt": 27.4, "Al": 7.8}}, "structure": {"cell": {"a": 4.15, "c": 11.263}, "sites": [["La", "2g", 0, 0.5, 0.2416], ["Pd", "1a", 0, 0, 0], ["Pt", "1c", 0.5, 0.5, 0.5], ["Pt", "1d", 0, 0, 0.5], ["Pt", "2g", 0, 0.5, 0.8451], ["Al", "1b", 0.5, 0.5, 0], ["Al", "2g", 0, 0.5, 0.6237]], "relaxed_in": "r²SCAN", "starting_structure": "a calculated one from the Alexandria database"}, "ground_state": {"method": "r²SCAN", "program": "our DFT code", "energy_above_hull_meV_per_atom": 81, "magnetic_order": "none"}, "run_times": {"this_property": ["Our DFT code, r²SCAN single point with Bader charges (10 atoms, 432 k-points): 41 s on 4 vCPUs (AMD EPYC)."]}}